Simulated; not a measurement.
{"formula": "HfTi2N2", "space_group": "Immm", "property": "surface energy and work function", "of": {"face": "(0 0 1)", "termination": "half a plane of Hf, with N at 1.59 Å beneath it as cut"}, "method": {"name": "r²SCAN on a slab", "program": "dft", "known_error": "In our r²SCAN tests, work functions were 0.2 eV too low on average and up to 0.7 (37 faces of 16 crystals), and five elements' mean surface energies within 21% of measurement; compounds' are untested."}, "notes": ["The surface stress is rough: in our test on one face of a metal, it went from 0.8 to 1.9 N/m with the mesh and the thickness.", "The cut leaves half of one plane on each side, and a face that ends in a whole plane can have very different values.", "The cut breaks 39.1 Hf–Ti (2.99 to 3.15 Å), 15.6 Hf–N (2.22 Å) and 7.8 Hf–Hf (3.12 Å) bonds per nm², for the two new faces together.", "The slab is bare and stoichiometric. A learned potential (PET-OMat) chose its cut and starting positions, from which r²SCAN relaxed it. A reconstruction may have been missed, and no other thickness was tried.", "The values leave out spin–orbit coupling."], "structure": {"cell": {"a": 3.118, "b": 4.107, "c": 9.609}, "sites": [["Hf", "2a", 0, 0, 0], ["Ti", "4i", 0, 0, 0.3113], ["N", "4j", 0.5, 0, 0.165]], "relaxed_in": "r²SCAN", "starting_structure": "a calculated one from the Alexandria database", "slab": {"atoms": 30, "thickness_A": 14.4, "surface_cell": {"a": 4.11, "b": 6.24, "gamma": 90.0}}}, "values": {"surface_energy_J_per_m2": 2.63, "work_function_eV": 2.68, "tensile_surface_stress_averaged_over_directions_N_per_m": 0.9, "outer_atoms_move_out_from_slab_middle_A": {"Hf": -0.21}}, "ground_state": {"method": "r²SCAN", "program": "dft", "energy_above_hull_meV_per_atom": 0, "magnetic_order": "none"}, "run_times": {"this_property": ["The learned potential PET-OMat, first guess at the structure, which DFT may not use (5 atoms): 11 s on 4 vCPUs (AMD EPYC).", "The learned potential PET-OMat, screening and relaxations of candidate slabs, 3 runs (at most 112 atoms): from 38 s (1 face) to 1.9 min (14 faces) on 16 vCPUs (AMD EPYC), summing to 3.4 min.", "r²SCAN relaxation in a fixed cell, 3 runs (cell with vacuum): from 38 s (20 atoms, 84 k-points, 7 steps) to 48 s (30 atoms, 81 k-points, 5 steps) on 16 vCPUs (AMD EPYC), summing to 2.1 min.", "r²SCAN single point, 4 runs: from 19 s (10 atoms, 1,764 k-points) to 57 s (30 atoms, 112 k-points, cell with vacuum) on 16 vCPUs (AMD EPYC), summing to 2.6 min.", "r²SCAN single point, 2 runs (5 atoms): 79 s (3,240 k-points) and 82 s (3,360 k-points) on 4 vCPUs (AMD EPYC).", "Together these used 2.3 vCPU-hours.", "These runs were for 3 cuts of its faces together."]}}